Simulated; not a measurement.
{"formula": "YbRu2", "space_group": "P6_3/mmc", "property": "magnetic moments under pressure", "method": {"name": "r²SCAN, from cells of slightly less and more volume with the shape and atoms relaxed, at 0 K", "program": "dft", "known_error": "In our tests of r²SCAN on three strongly magnetic metals, the net moment's fall with pressure was within 12% of the measured one in two of them, but three times too small in YFe₂, and in 29 crystals whose d ln m/d ln V was 1 or more, another meta-GGA found no magnetic order in half, and typically differed by a factor of two in the rest."}, "notes": ["The values leave out spin–orbit coupling.", "The remaining notes are on the crystal's structure and ground state.", "r²SCAN binds trivalent Yb too weakly, by about 0.6 eV for each Yb atom beyond its usual error, and divalent YbCl₂ by 0.4, in our tests against measurement. It also puts Yb's filled 4f levels too high, which narrows the gap of a compound of divalent Yb or closes it."], "caution": "Some of these results are doubtful; see the notes after them.", "structure": {"cell": {"a": 5.215, "c": 8.784}, "sites": [["Yb", "4f", "1/3", "2/3", 0.0661], ["Ru", "2a", 0, 0, 0], ["Ru", "6h", 0.8287, 0.6574, 0.25]], "relaxed_in": "r²SCAN", "starting_structure": "a calculated one from the Materials Project"}, "values": {"log_moment_slope_with_log_volume": null, "hydrostatic_bulk_modulus_GPa": null}, "ground_state": {"method": "r²SCAN", "program": "dft", "energy_above_hull_meV_per_atom": 0, "magnetic_order": "ferromagnetic", "kind_of_order_is_decided_in_this_method": false}, "notes_on_the_results": {"notes": ["Under pressure the cell's shape doesn't follow smoothly, so the numbers that follow may be far off, and don't count as results. With 2% less and more volume (steps of 0.02 in ln V), and the shape and atoms relaxed, in the same magnetic order, the pressure changes by +4.00 and −3.67 GPa, which is a bulk modulus of 192 GPa. Each 1% of volume changes a by 0.13% and c by 0.73%. The integral of the spin density's size, which is 0.43 μB per atom, changes by −3.67% when squeezed and by +1.64% when stretched. Those make no single slope, as where the spin state changes. The squeezed side alone gives a d ln m/d ln V of 1.83 and the stretched side 0.82, and neither counts as a result.", "Its elastic constants didn't settle whether the structure is mechanically stable, and these results are for it with its symmetry kept.", "The remaining notes are on the crystal's structure and ground state.", "Learned potentials relaxed some other structures of this formula and put them higher, and DFT didn't calculate them, so one may still be lower.", "The magnetic order is undecided, since the lowest states are too close to rank with confidence. DFT often gives a metal weak moments that the real one lacks, so this one's may not be real.", "Spin–orbit coupling takes the ground state's density of states at the Fermi level from 1.71 to 2.35 per eV per atom. So large a change may come from a sharp peak, and is then unreliable."]}, "run_times": {"this_property": ["r²SCAN relaxation in a fixed cell, 7 runs (12 atoms, 600 k-points, spin-polarised): from 1.9 min to 8.2 min (both of those: 3 steps) on 16 vCPUs (AMD EPYC), summing to 27 min."]}}